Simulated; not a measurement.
{"formula": "HgCr2S4", "space_group": "Fd-3m", "property": "a calculation that gave no result", "of": "relaxed structure and ground state", "method": {"name": "r²SCAN-L", "program": "VASP 6.6.1", "in_general": "The crystal is relaxed with density functional theory in VASP, a plane-wave PAW code, using r²SCAN-L, a meta-GGA functional that takes the density's Laplacian in place of the orbitals' kinetic energy, with spin. DFT starts from a learned potential's guess (PET-MAD or PET-OMat) where that lies near the starting structure, and from the starting structure too where the guess goes far. A few collinear magnetic orders are tried wherever a moment survives, and the relaxation keeps the starting symmetry unless such an order lowers it. All this is at 0 K, for perfectly ordered crystals, without zero-point energy, spin–orbit coupling, a Hubbard U or long-range dispersion forces. VASP gives the energies, forces and stresses, and our own optimiser moves the atoms and the cell, with the stress corrected for the finite cutoff. With moments it converges badly in VASP at these settings. In our tests on 16 small magnets a tenth of its runs failed, and only four crystals had a result after four or more hours on 16 CPUs. Four elements that it doesn't take here converged in it to energies that seem too low by over 0.1 eV per atom, and a compound could do the same."}, "notes": ["Its times may leave out other runs that it had begun."], "structure": {"relaxed_in": null, "starting_structure": "a calculated one from the Materials Project", "before_relaxation": {"space_group": "Fd-3m", "origin_choice": 2, "cell": {"a": 10.3}, "sites": [["Hg", "8a", 0.125, 0.125, 0.125], ["Cr", "16d", 0.5, 0.5, 0.5], ["S", "32e", 0.2659, 0.2659, 0.2659]]}}, "notes_on_the_results": {"notes": ["The electrons settled in another state when the bands were calculated."]}, "run_times": {"this_calculation": ["VASP, r²SCAN-L single point, 7 runs (14 atoms): from 2.4 min (3×3×3 k-mesh, light settings) to 29 min (4×4×4 k-mesh, spin-polarised, light settings) on 4 vCPUs, summing to 66 min.", "VASP, r²SCAN-L single point, 5 runs (28 atoms, 32 k-points, spin-polarised): from 12 min (light settings) to 48 min on 16 vCPUs, summing to 1.8 h.", "The learned potential PET-OMat, finite-difference Hessian to precondition DFT's relaxation, 3 runs: from 7 s (14 atoms) to 11 s (28 atoms) on 4 vCPUs (Intel Xeon), summing to 27 s.", "VASP, r²SCAN-L relaxation, 3 runs (spin-polarised): from 11 min (14 atoms, 4×4×4 k-mesh, 3 steps) to 4.6 h (28 atoms, 32 k-points, 6 steps) on 16 vCPUs (AMD EPYC), summing to 6.1 h.", "VASP, r²SCAN-L single point with band energies, 2 runs (28 atoms, 32 k-points, bands at 51 k-points, spin-polarised): 4.2 to 4.3 h each on 16 vCPUs (AMD EPYC).", "VASP, r²SCAN-L single point with band energies, unfinished (28 atoms, 32 k-points, spin-polarised): 6.0 h on 16 vCPUs (AMD EPYC).", "Together these used 364 vCPU-hours."]}}